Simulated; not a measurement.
{"formula": "Rb3TlNp2Te6", "space_group": "C2/m", "property": "Bader charges", "method": {"name": "r²SCAN+rVV10, with Bader's analysis of the density", "program": "our DFT code", "known_error": "In our tests on over 100 crystals, our DFT code's and VASP's mean charges of an element differed by 0.01 e in the median, and by about 0.3 e at most, in perchlorates, where our DFT code's match a calculation with all the electrons."}, "notes": ["A Bader charge is not an oxidation state: in a salt it's usually smaller, and in an alloy it also counts how the atoms share the space.", "Our own script averages the atoms' charges, and gives any maximum of the density on a bond between two like atoms of a non-metal or metalloid to those atoms.", "Electrons between the atoms, as in an electride, count as an atom's unless the density has a maximum there.", "The values leave out spin–orbit coupling.", "The remaining notes are on the crystal's structure and ground state.", "A partly filled 5f shell has several states in r²SCAN, and a calculation can end in one that is up to 0.1 eV per atom above the lowest, with another gap and another ranking of the magnetic orders. In our tests, r²SCAN's volumes for metals with moments on uranium, plutonium or americium ran from 6% too small to 15% too large.", "The ground state's moments on neptunium are the spins alone, without the orbital moments that spin–orbit coupling brings. The real moments on neptunium, and their order, may be quite different, and in many such metals they vanish.", "DFT can miss strong correlation in the 5f bands of neptunium, so the real states at the Fermi level may be quite different.", "The ground state's two gaps alone don't show whether spin–orbit coupling has inverted the bands.", "r²SCAN+rVV10 can give a metal moments that are too large, or that the real one lacks, and can choose the wrong order."], "caution": "The crystal's structure or ground state is in some doubt; see the notes after the results.", "values": {"mean_charges_e": {"Rb": 0.78, "Tl": 0.45, "Np": 1.69, "Te": -1.02}, "mean_basin_volumes_Å3": {"Rb": 30.3, "Tl": 30.6, "Np": 23.4, "Te": 49.5}}, "structure": {"cell": {"a": 8.014, "b": 13.83, "c": 8.806, "beta": 107.46}, "sites": [["Rb", "2a", 0, 0, 0], ["Rb", "4g", 0, 0.3442, 0], ["Tl", "2d", 0, 0.5, 0.5], ["Np", "4h", 0, 0.168, 0.5], ["Te", "4i", 0.21, 0, 0.7011], ["Te", "8j", 0.2513, 0.1791, 0.2931]], "relaxed_in": "r²SCAN+rVV10", "starting_structure": "a calculated one from the Alexandria database"}, "ground_state": {"method": "r²SCAN+rVV10", "program": "our DFT code", "energy_above_hull_meV_per_atom": 39, "magnetic_order": "ferromagnetic", "kind_of_order_is_decided_in_this_method": false}, "notes_on_the_results": {"notes": ["The remaining notes are on the crystal's structure and ground state.", "The magnetic order is undecided, since the lowest states are too close to rank with confidence."]}, "run_times": {"this_property": ["Our DFT code, r²SCAN+rVV10 single point with Bader charges (12 atoms, 192 k-points, spin-polarised): 2.5 min on 16 vCPUs (Intel Xeon)."]}}